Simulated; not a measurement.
{"formula": "Cs2LiCdBr5", "space_group": "Cmc2_1", "property": "refractive index and optical absorption", "method": {"name": "r²SCAN+rVV10 by independent particles, moved to HSE06's gap, without excitons, local fields, phonons or spin–orbit coupling", "program": "dft", "known_error": "In our tests on 54 crystals with direct gaps over 1.2 eV, it missed the refractive index measured below the gap by 3% on average, while Abbe numbers were about a quarter too high, and absorption near the edge was often only half the measured."}, "notes": ["The onsets rest on HSE06's gap, which is too narrow in such halides, and leave out excitons, which lower a real edge and so take back part of that error. In our tests on five, that gap lay from 1.5 eV under the measured edge of absorption to 0.3 above it.", "The remaining notes are on the crystal's structure and ground state.", "The gap of a halide in r²SCAN+rVV10 is typically 25 to 35% too narrow, by our tests."], "caution": "Some of these results are doubtful; see the notes after them.", "values": {"refractive_index_at_long_wavelengths": 1.75, "electronic_permittivity": 3.07, "refractive_index_at_589_nm": 1.79, "refractive_index_at_589_nm_by_polarisation": {"along a": 1.79, "along b": 1.8, "along c": 1.77}, "birefringence_at_long_wavelengths": 0.027, "birefringence_at_589_nm": 0.03, "abbe_number": 31, "onset_of_direct_absorption_at_1_per_μm_eV": 4.42, "onset_above_band_gap_eV": 0.29, "onset_of_direct_absorption_at_10_per_μm_eV": 5.2, "direct_absorption_at_589_nm_per_μm": 0, "efficiency_of_an_ideal_solar_cell_0.5_μm_thick_by_direct_absorption_percent": 0.0}, "structure": {"cell": {"a": 4.354, "b": 20.413, "c": 14.1}, "sites": [["Cs", "4a", 0, 0.1103, 0], ["Cs", "4a", 0, 0.1303, 0.3853], ["Li", "4a", 0, 0.4282, 0.2423], ["Cd", "4a", 0, 0.2094, 0.6716], ["Br", "4a", 0, 0.0751, 0.6478], ["Br", "4a", 0, 0.2833, 0.0426], ["Br", "4a", 0, 0.3081, 0.3079], ["Br", "4a", 0, 0.3389, 0.6905], ["Br", "4a", 0, 0.4969, 0.3828]], "relaxed_in": "r²SCAN+rVV10", "starting_structure": "a calculated one from the Alexandria database"}, "ground_state": {"method": "r²SCAN+rVV10", "program": "dft", "energy_above_hull_meV_per_atom": 32, "magnetic_order": "none"}, "notes_on_the_results": {"notes": ["Every transition is moved up by 0.72 eV, which makes the least direct gap 4.13 eV, as in HSE06. That is also its band gap.", "The transition across r²SCAN+rVV10's least direct gap, at Γ, is weak: its Kane energy 2|p|²/m is 0.19 eV, as a mean over polarisations (0.58 along a, 0.00 along b and 0.00 along c). The first transition at that point whose mean Kane energy is 1 eV or more lies 0.41 eV higher.", "Some polarisation reaches 1 per μm at 4.37 eV, and at 4.48 eV all of them do, a spread of 0.11 eV. By axis, it is first reached at 4.45 eV along a, 4.37 eV along b and 4.48 eV along c.", "Up to 11 eV, the mean ε₂, smoothed by 0.1 eV, has peaks of 1.0 at 5.5 eV and 4.0 at 8.6 eV.", "Spin–orbit coupling, which is left out, narrows the band gap by 0.09 eV, and may move the onsets by as much."]}, "run_times": {"this_property": ["HSE06 single point with band energies (18 atoms, 10 k-points, bands at 4 k-points): 33 s on 16 vCPUs (Intel Xeon).", "r²SCAN+rVV10 single point with independent-particle optics (18 atoms, 40 k-points, 20-point k-mesh for the optics, 183 bands, k·p interpolation between the k-points): 2.5 min on 4 vCPUs (Intel Xeon).", "r²SCAN+rVV10 single point with independent-particle optics (18 atoms, 40 k-points, 1 k-point for the optics, 43 empty bands): 1.9 min on 4 vCPUs (Intel Xeon).", "Together these used 26 vCPU-minutes."]}}